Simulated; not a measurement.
{"formula": "Ba2Ta6O15(TeO3)2", "space_group": "C2/m", "property": "surface energy and band edges", "of": {"face": "(0 0 1)", "termination": "half a plane of O, with Ba at 0.27 Å beneath it as cut"}, "method": {"name": "r²SCAN on a slab, with HSE06 for the band edges that are marked so", "program": "dft", "known_error": "In our tests on ten faces, ionisation energies were on average 0.4 eV off in HSE06 and 0.8 in r²SCAN, and up to 1.1 and 1.7 too low (MgO), and seven faces' affinities 0.3 and 0.4 eV off on average, and up to 0.9 and 1.2; the surface energy is untested."}, "notes": ["The band edges are the crystal's own, and leave out the face's states in the gap.", "The cut leaves half of one plane on each side, and a face that ends in a whole plane can have very different values.", "The cut breaks 12.6 Ba–O (2.78 to 2.81 Å) and 4.2 Ta–O (2.02 Å) bonds per nm², for the two new faces together.", "The slab is bare and stoichiometric. A learned potential (PET-OMat) chose its cut and starting positions, from which r²SCAN relaxed it, with its middle held. A reconstruction may have been missed.", "The values leave out spin–orbit coupling.", "The remaining notes are on the crystal's structure and ground state.", "In a wide-gap oxide of Ti, V, Nb, Ta, Mo or W, the gap in r²SCAN is typically 0 to 15% below the measured edge of absorption, by our tests."], "structure": {"cell": {"a": 16.751, "b": 5.694, "c": 9.613, "beta": 96.77}, "sites": [["Ba", "4i", 0.1372, 0, 0.5283], ["Ta", "4i", 0.0996, 0, 0.9192], ["Ta", "4i", 0.3236, 0, 0.8264], ["Ta", "4i", 0.4793, 0, 0.3355], ["Te", "4i", 0.2748, 0, 0.2481], ["O", "2a", 0, 0, 0], ["O", "4h", 0, 0.2791, 0.5], ["O", "4i", 0.2093, 0, 0.8479], ["O", "4i", 0.358, 0, 0.3975], ["O", "4i", 0.4181, 0, 0.721], ["O", "8j", 0.066, 0.2412, 0.7792], ["O", "8j", 0.1454, 0.2487, 0.0536], ["O", "8j", 0.218, 0.2404, 0.3307]], "relaxed_in": "r²SCAN", "starting_structure": "a measured one from the Crystallography Open Database", "slab": {"atoms": 93, "thickness_A": 28.6, "surface_cell": {"a": 5.69, "b": 8.85, "gamma": 108.8}}}, "values": {"surface_energy_J_per_m2": 0.87, "ionisation_energy_eV": 5.99, "electron_affinity_eV": 2.58, "ionisation_energy_hse06_eV": 6.75, "electron_affinity_hse06_eV": 2.35, "gap_at_face_eV": 3.29, "filled_surface_states_above_valence_top_eV": 0.12, "tensile_surface_stress_averaged_over_directions_N_per_m": -0.7, "outer_atoms_move_out_from_slab_middle_A": {"O": -0.15}}, "ground_state": {"method": "r²SCAN", "program": "dft", "energy_above_hull_meV_per_atom": 0, "magnetic_order": "none"}, "run_times": {"this_property": ["The learned potential PET-OMat, first guess at the structure, which DFT may not use (31 atoms): 15 s on 4 vCPUs (AMD EPYC).", "The learned potential PET-OMat, screening and relaxations of candidate slabs, 4 runs: from 3.4 min (at most 128 atoms, 1 face) to 32 min (at most 128 atoms, 15 faces) on 16 vCPUs, summing to 45 min.", "r²SCAN relaxation in a fixed cell, 8 runs (cell with vacuum): from 56 s (62 atoms, 6 k-points, 10 steps) to 3.0 min (186 atoms, 3 k-points, 9 steps) on 16 vCPUs, summing to 14 min.", "r²SCAN single point, 13 runs: from 9 s (62 atoms, 6 k-points, cell with vacuum) to 78 s (124 atoms, 4 k-points, cell with vacuum) on 16 vCPUs, summing to 8.2 min.", "r²SCAN single point, 3 runs (31 atoms): from 45 s (36 k-points) to 48 s (32 k-points) on 4 vCPUs (Intel Xeon), summing to 2.3 min.", "r²SCAN single point with band energies, 4 runs (cell with vacuum): from 81 s (93 atoms, 12 k-points, bands at 29 k-points) to 5.5 min (155 atoms, 6 k-points, bands at 17 k-points) on 16 vCPUs, summing to 13 min.", "r²SCAN single point with band energies, 2 runs (31 atoms, bands at 1 k-point): 19 s (12 k-points) and 21 s (16 k-points) on 4 vCPUs (Intel Xeon).", "HSE06 single point with band energies (31 atoms, 12 k-points, bands at 5 k-points): 43 s on 16 vCPUs (Intel Xeon).", "HSE06 single point, 4 runs (cell with vacuum): from 80 s (62 atoms, 3 k-points) to 4.6 min (93 atoms, 4 k-points) on 16 vCPUs, summing to 12 min.", "Together these used 25 vCPU-hours.", "These runs were for 4 cuts of its faces together."]}}